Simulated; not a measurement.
{"property": "capture of carriers at a defect's level", "host": "diamond", "formula": "C", "space_group": "Fd-3m", "defect": "Cr on a site of C", "symbol": "Cr_C", "level": "(0/-1)", "series": ["Capture at the levels of Cr_C in diamond", "Capture at the (0/-1) level of Cr_C in diamond, alone and with a neighbouring defect", "Capture at the (0/-1) level of defects on a site of C in diamond", "Capture at the (0/-1) level of Cr on a group-IV site, in several hosts"], "method": "Every value is calculated by DFT, and not measured, in our plane-wave PAW DFT code. Each is under its method's name: the screened hybrid HSE06; DD-r²SCAN, which is r²SCAN with a share of 1/ε∞ = 0.173 of unscreened exact exchange; the middle-range hybrid HISS; or plain r²SCAN, whose gap is too narrow. The cell has 216 sites, on r²SCAN's lattice, with a shifted 2×2×2 k-mesh and smooth cutoffs centred on 390 eV (HSE06 and HISS) and 480 eV (DD-r²SCAN and r²SCAN). Each charge's start came from a search of many sites, shapes and spins in r²SCAN and HSE06. HSE06 relaxed those starts. To find two states that a downhill path joins, one charge's structure is then given the other charge and relaxed. Each method relaxed both states at those spins, and followed each along the line through the minima, with closed shells kept unpolarised. Lower electronic states were searched for at both minima's structures, and not at the other points. The points take a looser SCF tolerance than the default, which moved a test's energy by under 0.2 meV. Where the carrier leaves its orbital on the defect, the difference of the two curves is extended as a straight line. Levels have Kumagai and Oba's correction (Phys. Rev. B 89, 195205), and count from that method's own band edges. Cross-sections follow Alkauskas, Yan and Van de Walle (Phys. Rev. B 90, 075202), on each method's anharmonic curves. All take HSE06's electron–phonon coupling with the bands within 26 meV of the edge, uncorrected for the cell's charge, and a point charge's Sommerfeld factor at HSE06's harmonic mean mass. That analysis is by our own code. There is no spin–orbit coupling, dispersion term, vibrational entropy or narrowing of the gap by vibrations.", "lab_check": {"result": "This kind missed most of the marks that were set before it was compared with measurements. Only its levels passed. The figures are HSE06's, mostly for Si, Ge and GaN, and no gate oxide or silicon nitride was checked.", "levels": "Passed in HSE06 and DD-r²SCAN, and missed in the other two. 55 of 57 were found, and missed by 0.13 eV on average (10% of the gap), and by up to 0.67. DD-r²SCAN's missed by 0.13, HISS's by 0.18 and r²SCAN's by 0.28. Differences within a host missed by 0.14 eV, which is 90% of their mean size, though those over 0.2 eV had the right sign in 93% of pairs. The only three in oxides (Ga₂O₃ and ZnO) were all about 0.4 eV too shallow (34 to 71% of their depth). HSE06's gaps of GaN and AlN are 8% too narrow, and the other hybrids' 5 to 16% too wide. Oxides' gaps may be further off.", "relaxation_energies": "Missed. 20 were too large by 0.17 eV on average (53% of the measured mean), as an offset and not a factor, and the other hybrids' were larger still. In GaN about 0.07 eV of that comes from how the measured ones are defined. Changes within a host were good to 28%, and those over 0.1 eV had the right sign in 96% of pairs. Ten phonon energies were 37% too low, largely as they leave out the ions beyond the cell.", "light": "Missed. All 16 energies were too low, by 0.45 eV on average (17%; DD-r²SCAN's missed by 12% and HISS's by 11%) and by up to 1.3 in ZnO, though changes over 0.2 eV within a host all had the right sign. Ten widths in GaN were within 11% on average, but their order was unreliable.", "cross_sections": "Missed badly. 30 of 44 got a value. The 16 that release under three times their relaxation energy were off by a median factor of 10, and by up to 10⁵. The other 14 were off by a median factor of about 6,000, and by up to 10¹⁰ or more, nearly all too low, as were all 7 at attractive centres.", "barriers": "Missed. The cross-sections' own had a value for only 11, which missed by 0.02 eV on average, or as much as their size. Of the 16 classical barriers on the curves, 8 were under 0.1 eV, and the rest were 0.12 to 2.3 eV. So a high barrier or a small cross-section here doesn't show that the real capture is slow."}, "known_error": "A random sample, of 69 levels of 25 defects, was repeated in HSE06 in a cell about twice as large, at one k-point. In gaps over 2 eV the levels moved by 0.3% of the gap on average, the relaxation energies by 1.5% of their mean and the barriers by 5% of theirs. In narrower gaps those were 1.3%, 7% and 27%, the last mostly in a few cases. Cross-sections typically moved under twofold, but at worst by over 10⁵ (in Ge). By the later, fuller set of those repeats, about one in nine distances between the minima, and one in seven Huang–Rhys factors, moved by 10% or more. Searching 26 crossings in all coordinates changed their barriers by about 20% of their mean, and lowered 5 by over 0.1 eV. In a small cell, VASP's HSE06 repeated 172 sums of the two relaxation energies to 0.3% of their mean in the wider gaps, and to 0.5% in the narrower. In one more it ended in another electronic state, and was 55% higher. A barrier that rests on an extended curve is rough. Searching 47 defects again, with three times the random moves, found a state that was over 0.1 eV lower at 5 of their 154 stable charges (3%), all in oxides.", "definitions": "Q is the mass-weighted distance along the straight line from the higher charge's minimum (x = 0) to the lower's (x = 1). A charge's relaxation energy is its energy at the other's structure above its own minimum. Its phonon energy is from the cell's curvature along Q about that minimum, and its Huang–Rhys factor counts the phonons in its relaxation. A barrier on the curves is the least classical energy at which the two states meet, with the carrier at its band's edge. Tunnelling or a crossing off the line can make a real activation energy far lower, and a repulsive centre's field adds to it. Marcus's is (released − λ)²/4λ, for the mean relaxation energy λ, where the two are within twofold. A capture is inverted if it releases more than the final charge's relaxation energy. Light's energies are vertical ones, between the level and that band's edge. They're given where they lie in the gap and both charges keep the carrier on the defect, and don't show that it glows. A width is at half height, for a Gaussian. It takes one vibration along the line for all those in the cell, and so is narrower than they would give wherever soft and stiff ones both take part. A cross-section is for direct capture by many phonons alone, into one final structure, and is the coefficient over √(3kT/m), with the density-of-states mass. It leaves out capture through excited or hydrogen-like states, other vibrations, Auger capture and light, so a real one can be far larger. The carrier is taken to be in its band, though many oxides trap holes by themselves. A host's atom between the sites, with an empty site beside it, has sometimes just swung aside by about 1 Å, with its bonds whole. A small v is a vacancy.", "band_gap_eV": {"HSE06": 5.29, "DD-r²SCAN": 5.59, "HISS": 6.02, "r²SCAN": 4.36}, "level_above_valence_band_eV": {"HSE06": 4.1, "DD-r²SCAN": 4.33, "HISS": 4.44, "r²SCAN": 3.64}, "distance_between_the_minima_u½Å": {"HSE06": 0.18, "DD-r²SCAN": 0.18, "HISS": 0.17, "r²SCAN": 0.18}, "longest_move_of_an_atom_Å": {"HSE06": 0.01, "DD-r²SCAN": 0.01, "HISS": 0.01, "r²SCAN": 0.01}, "states": [{"charge": 0, "net_spin_μB": 2, "structure_in_HSE06": "One Cr lies on a 4-fold site of C, with 12 C at 1.78 to 2.57 Å. Only an atom's twelve nearest neighbours are counted, and others may be as near as the last.", "relaxation_energy_eV": {"HSE06": 0.03, "DD-r²SCAN": 0.03, "HISS": 0.03, "r²SCAN": 0.03}, "phonon_energy_meV": {"HSE06": 88, "DD-r²SCAN": 89, "HISS": 90, "r²SCAN": 90}, "Huang_Rhys_factor": {"HSE06": 0.32, "DD-r²SCAN": 0.34, "HISS": 0.33, "r²SCAN": 0.35}}, {"charge": -1, "net_spin_μB": 1, "structure_in_HSE06": "One Cr lies on a 4-fold site of C, with 12 C at 1.78 to 2.57 Å. Only an atom's twelve nearest neighbours are counted, and others may be as near as the last.", "relaxation_energy_eV": {"HSE06": 0.03, "DD-r²SCAN": 0.03, "HISS": 0.03, "r²SCAN": 0.03}, "phonon_energy_meV": {"HSE06": 88, "DD-r²SCAN": 89, "HISS": 90, "r²SCAN": 90}, "Huang_Rhys_factor": {"HSE06": 0.32, "DD-r²SCAN": 0.34, "HISS": 0.32, "r²SCAN": 0.35}}], "electron_capture": {"reaction": "Cr_C(0) + e⁻ → Cr_C(-1)", "centre": "neutral", "energy_released_eV": {"HSE06": 1.2, "DD-r²SCAN": 1.25, "HISS": 1.58, "r²SCAN": 0.72}, "barrier_rests_on_an_extended_curve_in": "HSE06, DD-r²SCAN, HISS and r²SCAN", "barrier_on_the_curves_eV": {"HSE06": "over 2.5", "DD-r²SCAN": "over 2.5", "HISS": "over 2.5", "r²SCAN": "over 2.5"}, "Marcus's_barrier_eV": {"HSE06": "over 2.5", "DD-r²SCAN": "over 2.5", "HISS": "over 2.5", "r²SCAN": "over 2.5"}, "emitted_light_eV": {"HSE06": 1.17, "DD-r²SCAN": 1.22, "HISS": 1.55, "r²SCAN": 0.69}, "its_width_at_0_K_eV": {"HSE06": 0.12, "DD-r²SCAN": 0.12, "HISS": 0.12, "r²SCAN": 0.12}, "absorbed_light_that_frees_the_carrier_eV": {"HSE06": 1.22, "DD-r²SCAN": 1.29, "HISS": 1.61, "r²SCAN": 0.75}, "doubts_on_the_cross_section": "In HSE06 the capture releases over three times its relaxation energy, where one vibration gives far too little, and other routes usually take over.", "direct_multiphonon_cross_section_at_300_K_cm²": {"HSE06": "under 1e-24", "DD-r²SCAN": "under 1e-24", "HISS": "under 1e-24", "r²SCAN": 1.7e-23}, "in_HSE06": {"coupling_eV_per_u½Å": 0.0072, "coupling_taken_at": "Cr_C(-1)", "Sommerfeld_factor_at_300_K": 1.0}}, "hole_capture": {"reaction": "Cr_C(-1) + h⁺ → Cr_C(0)", "centre": "attractive", "energy_released_eV": {"HSE06": 4.1, "DD-r²SCAN": 4.33, "HISS": 4.44, "r²SCAN": 3.64}, "barrier_on_the_curves_eV": {"HSE06": "over 2.5", "DD-r²SCAN": "over 2.5", "HISS": "over 2.5", "r²SCAN": "over 2.5"}, "Marcus's_barrier_eV": {"HSE06": "over 2.5", "DD-r²SCAN": "over 2.5", "HISS": "over 2.5", "r²SCAN": "over 2.5"}, "emitted_light_eV": {"HSE06": 4.07, "DD-r²SCAN": 4.3, "HISS": 4.41, "r²SCAN": 3.61}, "its_width_at_0_K_eV": {"HSE06": 0.12, "DD-r²SCAN": 0.12, "HISS": 0.12, "r²SCAN": 0.13}, "absorbed_light_that_frees_the_carrier_eV": {"HSE06": 4.13, "DD-r²SCAN": 4.36, "HISS": 4.47, "r²SCAN": 3.67}, "doubts_on_the_cross_section": "In HSE06 the capture releases over three times its relaxation energy, where one vibration gives far too little, and other routes usually take over. The coupling along the line is very weak, as it is where symmetry forbids it, so other vibrations, or a band just past the edge, may carry the capture. The coupling is that of one of several orbitals of nearly the same energy, so the carrier's own may differ. An attractive centre often captures much faster through its hydrogen-like states.", "direct_multiphonon_cross_section_at_300_K_cm²": {"HSE06": "under 1e-24", "DD-r²SCAN": "under 1e-24", "HISS": "under 1e-24", "r²SCAN": "under 1e-24"}, "in_HSE06": {"coupling_eV_per_u½Å": 0.0004, "coupling_taken_at": "Cr_C(0)", "Sommerfeld_factor_at_300_K": 16.0}}, "agreement_between_methods": {"the_level_lies": {"in the gap's upper half": "HSE06, DD-r²SCAN, HISS and r²SCAN"}, "the_lower_barrier_on_the_curves_is": {"neither, within 0.05 eV or both too high": "HSE06, DD-r²SCAN, HISS and r²SCAN"}, "the_electron's_capture_is": {"inverted": "HSE06, DD-r²SCAN, HISS and r²SCAN"}, "the_hole's_capture_is": {"inverted": "HSE06, DD-r²SCAN, HISS and r²SCAN"}, "range_of_λ_among_the_hybrids_as_percent_of_its_mean": 6}, "atoms_in_HSE06": {"orbital_that_takes_the_carrier": "By Löwdin's projections at x = 0.5 and one k-point, which can make like atoms differ, it has 86% on Cr1 (mostly d), and 1% on the half of the atoms that is furthest from the defect.", "bonds_and_near_distances_that_change_most_Å_from_0_to_-1": ["C10–Cr1 2.566 → 2.555", "C8–Cr1 2.566 → 2.555", "C6–Cr1 2.566 → 2.555", "C7–Cr1 2.566 → 2.555", "C5–C11 1.527 → 1.521", "C9–C12 1.527 → 1.521"], "columns": "atom | place at x = 0, in Å from the defect's middle | move to x = 1, in Å | moments at x = 0 and 1, in μB", "nearest_atoms": ["Cr1 | 0.00 0.00 0.00 | 0.00 0.00 0.00 | 1.84 0.88", "C1 | 1.03 -1.03 -1.03 | 0.00 0.00 0.00 | 0.00 0.01", "C2 | -1.03 -1.03 1.03 | 0.00 0.00 0.00 | 0.00 0.01", "C3 | -1.03 1.03 -1.03 | 0.00 0.00 0.00 | 0.00 0.01", "C4 | 1.03 1.03 1.03 | 0.00 0.00 0.00 | 0.00 0.01", "C5 | 0.01 1.81 1.81 | 0.01 0.00 0.01 | 0.01 0.00", "C6 | -1.81 1.81 -0.01 | 0.01 -0.01 0.00 | 0.01 0.01", "C7 | 1.81 1.81 0.01 | -0.01 -0.01 0.00 | 0.01 0.01", "C8 | 1.81 -1.81 -0.01 | -0.01 0.01 0.00 | 0.01 0.01", "C9 | -0.01 1.81 -1.81 | -0.01 0.00 -0.01 | 0.01 0.00", "C10 | -1.81 -1.81 0.01 | 0.01 0.01 0.00 | 0.01 0.01", "C11 | 0.89 2.70 2.70 | 0.00 0.00 0.00 | 0.00 0.00", "C12 | -0.89 2.70 -2.70 | 0.00 0.00 0.00 | 0.00 0.00"]}, "curves_in_HSE06": {"columns": "x | Q in u½Å | the cell's energy in eV above its own minimum, of Cr_C(0) | of Cr_C(-1). Brackets mark a point that the curve leaves out, as one charge's electrons are changing their state there or before it, and a dash one that wasn't obtained.", "points": ["-9.65 | -1.69 | 2.597 | –", "-7.06 | -1.24 | 1.398 | (1.541)", "-4.60 | -0.81 | 0.598 | 0.884", "-2.22 | -0.39 | 0.139 | 0.293", "0.00 | 0.00 | 0.000 | 0.028", "0.50 | 0.09 | 0.007 | 0.007", "1.00 | 0.18 | 0.028 | 0.000", "3.22 | 0.56 | 0.296 | 0.141", "5.58 | 0.98 | 0.893 | 0.602", "7.97 | 1.40 | 1.832 | 1.401", "10.48 | 1.84 | 3.177 | 2.601"]}, "host_crystal": {"primitive_cell_Å": ["0.0000 1.7799 -1.7799", "-1.7799 -1.7799 0.0000", "0.0000 1.7799 1.7799"], "supercell_matrix": [[-3, 0, 3], [-3, 0, -3], [-3, -6, -3]], "nearest_image_Å": 10.7, "means_over_directions_in_r²SCAN": {"optical_permittivity": 5.78, "static_permittivity": 5.78}, "masses_of_one_band_and_valley_in_HSE06": {"electron": {"density_of_states": 0.48, "harmonic_mean": 0.37}, "hole": {"density_of_states": 0.61, "harmonic_mean": 0.33}}}, "run_times": ["HSE06 relaxation and search for lower electronic states in our DFT code, 3 runs (216 atoms): 25 to 53 s each on one H100.", "HSE06 in our DFT code: both charges' relaxations, the points of both curves, and the searches for lower electronic states (216 atoms): 215 s on one H100.", "HSE06 relaxation of the perfect supercell, and band edges in the primitive cell, in our DFT code (216 atoms): 9 s on one H200.", "HSE06 electron–phonon couplings with the band edges in our DFT code (216 atoms): 162 s on one H100.", "DD-r²SCAN in our DFT code: both charges' relaxations, the points of both curves, and the searches for lower electronic states (216 atoms): 362 s on one H100.", "DD-r²SCAN relaxation of the perfect supercell, and band edges in the primitive cell, in our DFT code (216 atoms): 12 s on one H200.", "HISS in our DFT code: both charges' relaxations, the points of both curves, and the searches for lower electronic states (216 atoms): 279 s on one H100.", "HISS relaxation of the perfect supercell, and band edges in the primitive cell, in our DFT code (216 atoms): 27 s on one H200.", "r²SCAN in our DFT code: both charges' relaxations, the points of both curves, and the searches for lower electronic states (216 atoms): 1,523 s on 32 vCPUs (AMD EPYC 9755).", "r²SCAN relaxation of the perfect supercell, and band edges in the primitive cell, in our DFT code (216 atoms): 27 s on 32 vCPUs (Intel Xeon)."]}